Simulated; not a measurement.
{"film": "amorphous In–Zn oxide (In:Zn = 1:2)", "defect": "one N in place of an O", "series": "N atoms in place of O in amorphous In–Zn oxide (In:Zn = 1:2), from site to site", "method": "Plane-wave PAW DFT in our DFT code, at the one k-point (¼, ¼, ¼) and at the film's own fixed lattice. r²SCAN found the structures, with the middle of a smooth cutoff at 330 eV in the searches and then at 540 eV. HSE06, DD-PBE0 and HISS are single points at those structures, at 510 eV. DD-PBE0 has 1/ε∞ = 0.249 of exact exchange, by the film's calculated ε∞, and HISS is a double range-separated hybrid. An even number of electrons was relaxed without spin, and then tested for a lower magnetic state in r²SCAN, but not in the hybrids. \"HSE06, relaxed\" is no single point, but has each structure converged again in HSE06. At each charge DFT relaxed starting structures about the site. Where a first round of those gave a form of the wanted sort, with an even number of electrons, a learned potential proposed more. The lowest form of that sort was taken, which needn't be the lowest in the cell. Where hops were searched, it then settled, step by step, into any lower minimum that it reaches with its charge kept, either over less than 0.2 eV or, if that minimum is no hop away, by a way no higher than its lowest hop. The film wasn't annealed about it. At −1 it's the ion N³⁻ at the chosen O's site, or within 2.5 Å of it. At 0 that N has one hole, and at +1 it's bonded to a neighbouring O, wherever the two then lie. A lone N with two holes, or one that is bonded to several O, wasn't searched. A single hole counts as trapped if two atoms have at least 0.45 of its spin in r²SCAN, by Hirshfeld's moments. r²SCAN tends to spread a hole, and to distort the film too little about it. It may find none where a hybrid would, and the hybrids' single points may bind one too weakly. That, or a missed form, would make the correlation energy U too low. A formation energy has the Fermi level at the same method's conduction edge, counts N from ½N₂ and O from ½O₂ at rest, and has Kumagai and Oba's correction for a charge's images. A level (q/q′) is the Fermi level at which those charges' lowest forms tie. Unless they say otherwise, levels are counted from the same method's conduction edge in the perfect cell, with its atoms at rest, so a positive one is in the band. The valence edge is that cell's highest filled level, and a level under it means that the holes would rather be in the band. Two charges' forms may lie at different places, and what is calculated from both then includes the energy of that move. The edges are from a 2×2×2 mesh through Γ. Electrons that spread over more than a quarter of the atoms are the band's, and give no value. Atoms' charges and spins, lengths and harmonic wavenumbers are r²SCAN's, the last with all but the defect's own atoms held. A free energy adds the ideal gases, those atoms' modes and an O₂'s spin states, less the chosen O's three modes for each O of the film that those atoms include or replace, and no other change in the film's vibrations or edges. To see whether the glass itself had relaxed, each of r²SCAN's forms was undone and relaxed, which can miss a gain. A form one hop away wasn't, and may include one. It's the end of a hop that was recorded, and others may end lower. In, Ga and Zn count as bonded to O, F or N within 2.65, 2.35 and 2.5 Å, and to Cl within 0.35 more. Two anions are bonded within 2.1 Å, or 2.3 with Cl. A metal's count of O leaves out an added O₂. Its bond to O is broken or made if it passes that length by 0.15 Å on both sides. Coordinates are in Å from the middle of the defect's anions, or from the O that has most of a lone hole, as are a form's distances to the chosen site and to other forms. The film's change leaves out any atom that is added or taken out, with its bonds.", "film's_making": "The film is modelled by 7 cubic, periodic and stoichiometric cells of 156 atoms, with no surface and no hydrogen of their own. A learned potential cooled each from a melt, at 10 K/ps from 1,900 to 700 K, at no pressure. 1 more of this film's cells was dropped for beginning to crystallise. r²SCAN relaxed the cells to zero pressure, though a cube keeps a shear stress of about 1 GPa, and aged them: it put a vacancy (neutral, and +2) or a proton at each O, or a hydride beside each metal atom, relaxed, undid that and relaxed again, and kept any form that was over 0.04 eV lower with no O–O or metal–metal bond. A wider search can still find lower ones. A sputtered or ALD film isn't made so, and its structure may differ.", "known_errors": "At 30 sites of ten such defects in three compositions, r²SCAN's search was repeated with up to twice the starts and other random shakes. Of their 55 forms, 51 kept their energy within 0.05 eV. The other four differed by 0.3 to 0.5 eV (20 to 35% of r²SCAN's mean gap), two each way, so a search can miss a lower form. In cells four times as large, relaxed again in r²SCAN at the lower cutoff and with no new search, 55 formation energies moved by 0.13 eV, and 39 levels by 0.12 (root mean squares; both about 9% of that gap). Those of charged added O, of two holes and of two trapped electrons moved by up to 0.5. At the same structures, 16 r²SCAN levels differed in VASP by 0.04 eV, and 47 formation energies by 0.08 (root mean squares; 3 and 6% of that gap). From each method's conduction edge, 27 two-electron levels of added O, and of N, F or Cl in an O's place, lay on average 0.60 eV higher in r²SCAN than in the RPA with G₀W₀'s edge, and 0.42 higher in HSE06 (20 and 14% of G₀W₀'s gap). DD-PBE0's and HISS's differed from the RPA's by 2 and 4% of it (root mean squares).", "lab_check": "No energy or level of this defect in an amorphous film was compared with a measurement, so those and their trends with composition are unchecked. In crystals, the enthalpies of making Zn₃N₂, GaN and InN from their metals' oxides and N₂, with O₂ given off, were compared with measured ones, at 298 K and with r²SCAN's harmonic modes. HSE06's were 8% too low (0.39 eV for each N; a root mean square), which misses our bar of 0.2 eV, DD-PBE0's 8%, r²SCAN's 6% and HISS's 3%. HSE06's changes between metals were off by 22% of the measured changes, within our bar of 50%. In crystalline ZnO, the (0/−1) level's depth under the conduction edge was compared with a measured optical threshold. HSE06's was 45% too shallow (0.95 eV), which misses our bar of 0.3 eV, r²SCAN's 72%, DD-PBE0's 30% and HISS's 27%, though a threshold can overstate a level's depth. There HSE06 puts most of the neutral form's hole on N, as is observed. The level's change between oxides is unchecked. HSE06's gap of amorphous InGaZnO₄ is 21% under measured ones, and DD-PBE0's and HISS's are 8 to 9% over.", "cell": {"atoms": "In24 Zn48 O84", "side_Å": 12.48, "film's_density_g/cm³": 6.17}, "site": "cell 5, site 74 (InZn3), an O that was chosen at random, apart from its cell's others", "that_O_in_the_perfect_film": {"its_metals_(and_how_many_O_each_has)": "Zn at 1.92 Å (4 O), Zn at 1.99 Å (4 O), Zn at 2.08 Å (5 O), In at 2.10 Å (4 O)", "Bader_charge_e": -1.29, "electron's_potential_energy_over_the_mean_at_O_eV": -0.4, "atoms_within_3.5_Å_of_it_xyz": "O 0.00 0.00 0.00; Zn 1.66 -0.66 -0.71; Zn 0.77 1.32 1.27; Zn -0.37 -1.52 1.37; In -1.62 0.18 -1.32; O 1.96 -1.62 1.08; O -1.64 -0.10 2.23; O -0.51 2.72 1.20; O -1.36 -1.56 -2.37; O 1.39 -2.39 -1.56; O -1.17 1.95 -2.31; O -3.17 0.81 -0.14; O 3.03 0.58 -1.12; In -2.35 1.85 1.59; O 1.18 0.75 3.11; O -1.00 -3.23 0.44; Zn -0.45 -3.10 -1.42"}, "cell's_gap_eV": {"r²SCAN": 0.97, "HSE06": 2.05, "DD-PBE0": 2.73, "HISS": 2.95, "HSE06, relaxed": 2.1}, "calculated_static_permittivity_in_the_correction": 14.1, "charges": [{"charge": "+1", "starting_structures": "33, of which 2 shared their charge with a band, or had no bond to hold it", "it_is": "N bonded to an O", "bonds": ["O–N at 1.529 Å"], "its_anions": [{"atom": "O", "its_metals_(and_how_many_O_each_has)": "Zn at 1.93 Å (4 O), In at 2.24 Å (5 O), In at 2.36 Å (6 O)", "Bader_charge_e": -0.92}, {"atom": "N", "its_metals_(and_how_many_O_each_has)": "Zn at 1.92 Å (3 O), Zn at 2.05 Å (4 O), In at 2.13 Å (3 O)", "Bader_charge_e": -0.87}], "from_the_chosen_site_Å": 0.88, "film's_change": {"furthest_move": "O by 1.45 Å", "move_over_0.5_Å": "2 O and 2 Zn", "bonds_broken": "2 Zn–O", "bonds_made": "2 Zn–O"}, "atoms_within_3.5_Å_xyz": "O -0.09 0.72 0.25; N 0.09 -0.72 -0.25; Zn 1.18 1.18 1.63; In -1.45 -0.66 -1.73; Zn 1.83 -1.28 -0.84; Zn -0.14 -2.22 1.13; In -2.05 0.78 1.32; O -1.40 -0.99 2.18; In -0.37 2.59 -1.15; O -2.93 0.00 -0.44; O -0.90 1.14 -2.65; O -2.09 2.57 0.10; O 1.50 -0.11 3.01; O 2.53 2.13 0.67; O 2.30 -2.42 0.87", "its_own_atoms'_wavenumbers_cm⁻¹": [759, 619, 523, 481, 364, 317], "highest_filled_Kohn–Sham_level,_where_it's_over_the_valence_edge_and_lies_at_the_defect,_from_the_conduction_edge_eV": {"HSE06": -1.87, "DD-PBE0": -2.55, "HISS": -2.75, "HSE06, relaxed": -1.81}, "formation_energy_eV": {"r²SCAN": 4.53, "HSE06": 4.65, "DD-PBE0": 4.96, "HISS": 5.18, "HSE06, relaxed": 4.65}, "of_which_the_images'_correction_in_r²SCAN_eV": 0.09, "to_add_for_a_free_energy_eV": {"against": "1 bar of N₂ and 0.2 bar of O₂", "100 °C": -0.05}}, {"charge": "0", "starting_structures": "8, of which 1 shared their charge with a band, or had no bond to hold it", "its_anions": [{"atom": "N", "its_metals_(and_how_many_O_each_has)": "Zn at 1.95 Å (3 O), Zn at 1.95 Å (3 O), Zn at 1.96 Å (3 O), In at 2.12 Å (3 O)", "Bader_charge_e": -1.31, "spin": 0.42}], "atoms_with_at_least_0.1_of_the_hole's_spin": [{"atom": "N", "its_metals_(and_how_many_O_each_has)": "Zn at 1.95 Å (3 O), Zn at 1.95 Å (3 O), Zn at 1.96 Å (3 O), In at 2.12 Å (3 O)", "Bader_charge_e": -1.31, "spin": 0.42, "is_the_defect's_own_atom": true}, {"atom": "O", "its_metals_(and_how_many_O_each_has)": "Zn at 1.97 Å (4 O), Zn at 2.05 Å (4 O), Zn at 2.13 Å (3 O), In at 2.17 Å (5 O)", "Bader_charge_e": -1.2, "spin": 0.16, "from_the_first_Å": 2.67, "is_the_defect's_own_atom": false}], "from_the_chosen_site_Å": 0.21, "film's_change": {"furthest_move": "O by 0.32 Å"}, "atoms_within_3.5_Å_xyz": "N 0.00 0.00 0.00; Zn 0.82 1.43 1.03; Zn 1.72 -0.60 -0.69; Zn -0.49 -1.49 1.17; In -1.53 0.28 -1.43; O -1.67 0.03 2.08; O 2.28 -1.64 0.98; O -0.48 2.83 1.04; O 1.40 -2.24 -1.71; O -1.35 -1.45 -2.56; O 1.23 0.89 2.92; O -3.15 0.94 -0.33; O 3.03 0.67 -1.27; In -2.34 1.99 1.41; O -1.02 -3.22 0.22; O -1.13 2.06 -2.48; Zn -0.43 -3.00 -1.61", "formation_energy_eV": {"r²SCAN": 4.49, "HSE06": 4.82, "DD-PBE0": 4.84, "HISS": 5.09, "HSE06, relaxed": 4.78}}, {"charge": "−1", "starting_structures": "25", "it_is": "a nitride ion", "its_anions": [{"atom": "N", "its_metals_(and_how_many_O_each_has)": "Zn at 1.87 Å (2 O), Zn at 1.93 Å (3 O), Zn at 1.95 Å (3 O), In at 2.08 Å (3 O)", "Bader_charge_e": -1.51}], "from_the_chosen_site_Å": 0.17, "film's_change": {"furthest_move": "O by 0.46 Å", "bonds_made": "1 In–O"}, "atoms_within_3.5_Å_xyz": "N 0.00 0.00 0.00; Zn 1.55 -0.57 -0.87; Zn 0.70 1.41 1.11; Zn -0.54 -1.42 1.23; In -1.55 0.27 -1.36; O -1.80 0.03 2.18; O 2.14 -1.81 1.22; O -0.57 2.86 1.13; O 1.37 -2.33 -1.70; O -1.43 -1.46 -2.51; O 3.00 0.61 -1.25; O 1.14 0.89 3.01; O -3.21 0.91 -0.29; Zn -0.50 -2.98 -1.55; O -1.11 -3.20 0.28; In -2.41 1.94 1.45; O -1.24 2.06 -2.44", "its_own_atoms'_wavenumbers_cm⁻¹": [654, 609, 516], "formation_energy_eV": {"r²SCAN": 4.06, "HSE06": 3.87, "DD-PBE0": 3.58, "HISS": 3.64, "HSE06, relaxed": 3.84}, "of_which_the_images'_correction_in_r²SCAN_eV": 0.11, "to_add_for_a_free_energy_eV": {"against": "1 bar of N₂ and 0.2 bar of O₂", "100 °C": -0.04}}], "between_the_charges'_forms_in_r²SCAN_Å": {"+1 and 0": 0.9, "+1 and −1": 1.0, "0 and −1": 0.1}, "levels_from_the_conduction_edge_eV": {"(+1/−1)": {"r²SCAN": -0.23, "HSE06": -0.39, "DD-PBE0": -0.69, "HISS": -0.77, "HSE06, relaxed": -0.41}, "(+1/0)": {"r²SCAN": -0.05, "HSE06": 0.17, "DD-PBE0": -0.12, "HISS": -0.09, "HSE06, relaxed": 0.12}, "(0/−1)": {"r²SCAN": -0.42, "HSE06": -0.95, "DD-PBE0": -1.26, "HISS": -1.45, "HSE06, relaxed": -0.94}}, "those_levels_over_the_valence_edge_eV": {"(+1/−1)": {"r²SCAN": 0.73, "HSE06": 1.66, "DD-PBE0": 2.04, "HISS": 2.18, "HSE06, relaxed": 1.69}, "(+1/0)": {"r²SCAN": 0.92, "HSE06": 2.22, "DD-PBE0": 2.61, "HISS": 2.86, "HSE06, relaxed": 2.22}, "(0/−1)": {"r²SCAN": 0.55, "HSE06": 1.1, "DD-PBE0": 1.46, "HISS": 1.5, "HSE06, relaxed": 1.16}}, "correlation_energy_U,_the_second_electron's_level_less_the_first's_eV": {"r²SCAN": -0.37, "HSE06": -1.13, "DD-PBE0": -1.14, "HISS": -1.36, "HSE06, relaxed": -1.07}, "stablest_of_these_charges_at_the_conduction_edge,_before_any_hop": {"r²SCAN": "−1", "HSE06": "−1", "DD-PBE0": "−1", "HISS": "−1", "HSE06, relaxed": "−1"}, "those_methods_agree_on_it": true, "formation_energy_of_this_site's_bare_vacancy,_before_any_settling_elsewhere,_by_charge_eV": {"+2": {"r²SCAN": 2.11, "HSE06": 2.35, "DD-PBE0": 2.97, "HISS": 3.52, "HSE06, relaxed": 2.43}, "0": {"r²SCAN": 2.88, "HSE06": 2.67, "DD-PBE0": 2.69, "HISS": 3.06, "HSE06, relaxed": 2.67}}, "energy_of_filling_it_from_½N₂,_with_electrons_at_the_conduction_edge_eV": {"from charge 0 to −1": {"r²SCAN": 1.18, "HSE06": 1.2, "DD-PBE0": 0.89, "HISS": 0.57, "HSE06, relaxed": 1.17}, "from charge +2 to −1": {"r²SCAN": 1.96, "HSE06": 1.52, "DD-PBE0": 0.61, "HISS": 0.12, "HSE06, relaxed": 1.4}}, "note_on_the_runs": "A run of rough relaxations has up to four, with the time of all and the steps of the longest.", "run_times": ["rough r²SCAN relaxations of a search, in our DFT code, 33 runs (156 atoms): 96 to 1,255 s each on 4 vCPUs (AMD EPYC, Intel Xeon).", "relaxations with a learned potential, and not DFT, 2 runs (156 atoms): 7 s each on one shared H100.", "r²SCAN relaxation and single point, in our DFT code, 3 runs (156 atoms): 236 to 309 s each on 8 vCPUs (Intel Xeon).", "single points in HSE06, DD-PBE0, HISS, with the search for lower states, in our DFT code, 3 runs (156 atoms): 37 to 94 s each on one H100.", "HSE06 relaxation and single point, in our DFT code, 3 runs (156 atoms): 27 to 53 s each on one H100.", "r²SCAN force constants by finite differences, in our DFT code, 3 runs (156 atoms): 160 to 414 s each on 8 vCPUs (AMD EPYC).", "the molecule N₂ in each method, with its modes, in our DFT code (2 atoms): 270 s on 8 vCPUs (AMD EPYC).", "the molecule O₂ in each method, in our DFT code (2 atoms): 65 s on one H200.", "rough r²SCAN relaxations of a search, in our DFT code (156 atoms): 45 s on 8 vCPUs (AMD EPYC).", "r²SCAN relaxation and single point, in our DFT code (156 atoms): 11 s on one H200.", "single points in HSE06, DD-PBE0, HISS, with the search for lower states, in our DFT code (156 atoms): 35 s on one H200.", "HSE06 relaxation and single point, in our DFT code (156 atoms): 19 s on one H200.", "single points in r²SCAN, HSE06, DD-PBE0, HISS, with the search for lower states, in our DFT code (156 atoms): 94 s on one H200.", "single points in HSE06, with the search for lower states, in our DFT code (156 atoms): 32 s on one H200."]}